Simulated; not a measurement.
{"material": "amorphous SiO₂/largely crystalline HfO₂ with an oxide layer of 75% Sn and 25% Ce", "family": "dipole layers between amorphous silica and largely crystalline hafnia", "design": {"dopant": "Sn", "codopant": "Ce", "share": 25}, "added_cations_1e14_per_cm2": {"Ce": 1.81, "Sn": 5.44}, "method": "Learned potentials made this structure. NEP89 quenched the two films, and PET-MAD relaxed them, and then, with every mass set to 25 u, melted the middle of the stack at 5000 K, held it at 3200 K for 4.5 ps, cooled it to 1400 K in 9 ps and then to 100 K, and relaxed it. r²SCAN at 500 eV (PAW, Γ point, dipole correction) then relaxed it for up to 12 steps, towards 0.12 eV/Å. Atoms tagged 0 stayed where the potentials put them, and those tagged 2 moved as one body. The undoped stacks' and crystalline oxides' values were calculated beforehand in the DFT code, with the same PAW files. A threshold shift is the vacuum step of a blank, which is the same stack with a layer of HfO₂, less this stack's.", "check_against_measurements": "This method missed its check: for six elements, differences between mean shifts were 0.32 V off, where 0.25 was allowed and predicting no change gives 0.44. That supports a large change's direction, and not its size. The other quantities are unchecked. No measured shift was compared for Ce. No measured shift was compared for Sn.", "limits": "There is no silicon channel, gate metal or fixed charge, and the layer was put at the interface by hand. The potentials have no explicit long-range electrostatics. PET-MAD's energies favour large dipoles more than r²SCAN's do, so it probably exaggerates differences between layers. The slab's free faces can set its gap. The melt's height is fixed by an assumed volume for each oxide, which the added thickness mostly repeats.", "note": "This is one small glass. Its step scatters from glass to glass by 0.6 to 1.2 V, depending on the layer, so only the mean of many is a prediction. A state's shares are as the DFT code divides it among the atoms, and another division would give other shares.", "zero_of_the_shifts": "The blank only adds HfO₂ to HfO₂, which should shift nothing, yet its vacuum step lies 0.26 ± 0.05 V from that of the stack with no layer, for an unknown cause. So the zero of these shifts is unsure by about that much, and those from the blank were mostly more negative than the measured ones. This layer's mean shift is negative from the blank and positive from the stack with no layer, so the calculation doesn't show which way it moves a threshold.", "threshold_shift_of_all_cells_V": {"mean": -0.17, "standard_error": 0.061, "cells": 120, "mean_from_the_stack_with_no_layer": 0.108}, "r2SCAN": {"vacuum_step_hafnia_less_silica_eV": -0.046, "slab_gap_eV": 0.243, "highest_filled_state_shares": {"Si": 0.0, "O": 0.95, "Hf": 0.05, "Ce": 0.0, "Sn": 0.0}, "lowest_empty_state_shares": {"Si": 0.0, "O": 0.03, "Hf": 0.0, "Ce": 0.97, "Sn": 0.0}, "threshold_shift_V": -1.482, "largest_force_left_eV_per_angstrom": 0.09, "dopants": {"Ce": {"effective_coordination_number": 4.58, "oxygen_bond_angstrom": 2.192, "share_of_its_oxygens_on_Si": 0.5, "share_of_its_oxygens_on_Hf": 0.25}, "Sn": {"effective_coordination_number": 4.75, "oxygen_bond_angstrom": 2.02, "share_of_its_oxygens_on_Si": 0.32, "share_of_its_oxygens_on_Hf": 0.56}}, "Si_O_Si_bridges": 38, "oxygens_on_one_Si": 20, "O_O_bonds": 0}, "structure_from_the_learned_potentials": {"cell_angstrom": [10.5, 10.5, 29.0], "elements": "Si O O O O O O O O O Si O Si O O Si Si Si O O O O Si O O O O O Si O O Si O O O Si Si O O O O O O O O Si O Si O O Si Si Si O Si Si Si Si O O Si O O Si O O O Si O O Si O O O Hf Hf Hf O O Hf Hf O O O O Hf O O O Hf O O Hf O O O Hf O O Hf Hf Hf O Hf O O O O Hf O Hf O O O Hf Hf O O O O Hf O Hf O Hf O O O O Hf O O O O O O O Hf O O O O Hf Hf O O O O Ce Sn Sn Sn O Sn O Sn O Ce O O O O O O O O O Sn", "tags": "101111111000101100001001001001001111110001001000101111111000110011000111211211111111222211121212121221211221222221112122212122121222112111211222111111111111111111111111", "positions_angstrom": [[3.772, 7.981, 13.726], [1.604, 3.578, 8.429], [8.865, 1.621, 9.583], [0.35, 2.836, 10.629], [7.236, 6.035, 12.235], [7.992, 9.718, 9.732], [6.806, 0.652, 11.68], [8.556, 8.324, 16.515], [4.389, 1.288, 10.035], [5.848, 6.997, 8.791], [1.526, 3.075, 6.895], [8.261, 9.441, 5.164], [9.397, 2.273, 11.006], [1.726, 1.472, 6.83], [6.959, 3.054, 16.725], [10.089, 6.734, 10.032], [8.939, 3.014, 5.81], [4.393, 4.19, 6.837], [9.164, 0.213, 7.287], [5.529, 4.785, 5.779], [4.91, 4.325, 11.484], [5.599, 0.946, 5.993], [9.341, 0.075, 5.67], [8.213, 4.54, 19.128], [7.541, 5.536, 7.349], [2.897, 3.779, 6.232], [6.127, 9.568, 15.953], [0.413, 10.182, 5.408], [8.28, 0.438, 8.608], [4.888, 7.185, 12.826], [4.138, 5.215, 8.07], [7.196, 8.347, 5.796], [0.18, 5.289, 9.596], [7.028, 8.7, 12.292], [2.79, 9.585, 9.907], [10.427, 0.917, 13.573], [1.997, 8.57, 8.897], [1.574, 8.188, 18.677], [1.435, 9.415, 7.648], [3.192, 10.084, 5.76], [8.231, 4.339, 5.107], [9.599, 1.173, 12.181], [5.116, 2.912, 7.533], [6.744, 0.899, 8.323], [8.589, 6.85, 9.365], [7.1, 5.345, 5.789], [7.702, 2.66, 6.834], [7.386, 6.855, 8.292], [5.408, 9.362, 10.33], [7.171, 6.848, 5.109], [1.118, 4.015, 9.874], [4.275, 6.589, 8.893], [2.651, 9.397, 18.679], [8.391, 3.478, 11.499], [4.256, 10.241, 9.588], [6.52, 7.233, 12.998], [6.876, 9.675, 10.957], [1.708, 10.411, 6.391], [7.702, 8.119, 7.326], [9.097, 1.572, 5.019], [1.713, 4.942, 13.814], [2.83, 5.585, 12.79], [4.488, 10.1, 7.989], [6.295, 1.896, 7.131], [0.699, 7.846, 9.547], [4.389, 9.502, 13.688], [5.653, 8.899, 5.814], [4.717, 10.113, 6.38], [10.487, 3.394, 6.321], [3.155, 7.587, 8.277], [3.543, 5.192, 11.404], [3.822, 6.445, 10.429], [4.735, 5.998, 23.981], [0.355, 4.508, 13.078], [7.616, 6.575, 18.88], [6.173, 9.501, 22.454], [8.587, 6.216, 15.825], [8.164, 4.551, 14.45], [3.641, 5.971, 20.15], [0.398, 1.345, 18.427], [10.136, 8.541, 18.027], [1.621, 1.831, 16.902], [1.531, 0.929, 13.202], [0.693, 5.547, 20.19], [2.293, 6.0, 23.93], [0.923, 2.5, 22.449], [9.985, 9.5, 23.981], [5.059, 0.751, 22.163], [6.185, 9.657, 20.419], [7.96, 10.255, 16.591], [10.068, 10.328, 19.708], [10.308, 7.75, 22.166], [5.633, 7.636, 16.435], [5.06, 7.749, 22.168], [6.192, 2.24, 20.226], [10.309, 4.251, 22.165], [0.49, 8.113, 14.285], [2.293, 2.501, 23.922], [4.745, 1.921, 12.78], [8.839, 4.249, 23.558], [6.176, 2.5, 22.459], [10.214, 4.56, 18.537], [9.985, 6.0, 23.981], [4.78, 7.486, 19.756], [3.799, 9.296, 19.817], [5.059, 4.249, 22.167], [2.334, 0.748, 21.967], [2.468, 4.214, 10.704], [0.924, 6.001, 22.455], [2.293, 9.504, 23.928], [3.587, 4.248, 23.555], [7.544, 2.503, 23.937], [7.587, 4.246, 21.974], [6.774, 7.21, 14.627], [2.435, 4.509, 19.854], [2.302, 6.739, 16.79], [7.586, 0.756, 21.974], [3.184, 9.54, 17.14], [7.586, 7.75, 21.973], [4.734, 9.499, 23.978], [3.587, 0.748, 23.553], [0.725, 2.994, 19.591], [6.173, 5.999, 22.457], [2.197, 0.417, 19.069], [3.588, 7.748, 23.556], [7.544, 9.504, 23.928], [6.289, 6.234, 20.308], [2.337, 4.252, 21.969], [8.63, 8.288, 19.405], [8.838, 7.75, 23.557], [9.987, 2.499, 23.978], [10.308, 0.75, 22.163], [4.162, 1.317, 15.192], [2.487, 3.686, 14.489], [4.734, 2.498, 23.981], [1.792, 5.122, 17.849], [3.448, 2.752, 20.016], [4.354, 1.082, 20.033], [7.544, 6.001, 23.93], [6.224, 8.022, 18.359], [4.872, 1.224, 18.14], [2.336, 7.75, 21.972], [0.924, 9.5, 22.453], [8.839, 0.75, 23.557], [9.34, 2.554, 17.875], [10.133, 2.059, 14.676], [4.063, 7.031, 17.756], [9.564, 6.509, 17.926], [5.825, 2.558, 10.945], [8.079, 10.117, 20.084], [7.288, 2.74, 18.621], [3.371, 1.027, 16.941], [9.954, 10.38, 17.16], [9.012, 5.232, 12.683], [0.811, 8.069, 16.257], [3.02, 2.011, 13.725], [3.878, 7.378, 15.275], [5.957, 0.284, 13.966], [6.915, 6.069, 16.981], [2.222, 8.158, 13.33], [7.575, 0.618, 18.397], [9.699, 4.594, 16.465], [7.728, 1.054, 15.091], [9.928, 6.735, 11.617], [10.14, 9.884, 14.051], [1.538, 6.045, 14.99], [9.492, 6.839, 14.14], [8.695, 2.997, 15.666]]}, "structure_after_r2SCAN": {"cell_angstrom": [10.5, 10.5, 29.0], "elements": "Si O O O O O O O O O Si O Si O O Si Si Si O O O O Si O O O O O Si O O Si O O O Si Si O O O O O O O O Si O Si O O Si Si Si O Si Si Si Si O O Si O O Si O O O Si O O Si O O O Hf Hf Hf O O Hf Hf O O O O Hf O O O Hf O O Hf O O O Hf O O Hf Hf Hf O Hf O O O O Hf O Hf O O O Hf Hf O O O O Hf O Hf O Hf O O O O Hf O O O O O O O Hf O O O O Hf Hf O O O O Ce Sn Sn Sn O Sn O Sn O Ce O O O O O O O O O Sn", "tags": "101111111000101100001001001001001111110001001000101111111000110011000111211211111111222211121212121221211221222221112122212122121222112111211222111111111111111111111111", "positions_angstrom": [[3.848, 8.031, 13.616], [1.604, 3.578, 8.429], [8.85, 1.643, 9.557], [0.382, 2.806, 10.608], [7.302, 6.058, 12.157], [8.018, 9.719, 9.719], [6.824, 0.678, 11.637], [8.598, 8.343, 16.421], [4.406, 1.288, 10.024], [5.848, 6.997, 8.791], [1.526, 3.075, 6.895], [8.261, 9.441, 5.164], [9.417, 2.272, 10.973], [1.726, 1.472, 6.83], [7.041, 3.058, 16.618], [10.11, 6.736, 10.006], [8.939, 3.014, 5.81], [4.393, 4.19, 6.837], [9.164, 0.213, 7.287], [5.529, 4.785, 5.779], [4.993, 4.396, 11.287], [5.599, 0.946, 5.993], [9.341, 0.075, 5.67], [8.307, 4.57, 18.998], [7.541, 5.536, 7.349], [2.897, 3.779, 6.232], [6.192, 9.604, 15.825], [0.413, 10.182, 5.408], [8.28, 0.438, 8.608], [4.962, 7.227, 12.722], [4.138, 5.215, 8.07], [7.196, 8.347, 5.796], [0.181, 5.271, 9.611], [7.1, 8.723, 12.257], [2.813, 9.562, 9.903], [10.508, 0.922, 13.467], [2.021, 8.566, 8.878], [1.678, 8.188, 18.517], [1.435, 9.415, 7.648], [3.192, 10.084, 5.76], [8.231, 4.339, 5.107], [9.606, 1.145, 12.116], [5.116, 2.912, 7.533], [6.744, 0.899, 8.323], [8.604, 6.842, 9.349], [7.1, 5.345, 5.789], [7.702, 2.66, 6.834], [7.386, 6.855, 8.292], [5.437, 9.374, 10.32], [7.171, 6.848, 5.109], [1.132, 4.007, 9.878], [4.27, 6.607, 8.859], [2.743, 9.409, 18.547], [8.432, 3.488, 11.461], [4.268, 10.238, 9.589], [6.585, 7.249, 12.931], [6.904, 9.69, 10.941], [1.708, 10.411, 6.391], [7.702, 8.119, 7.326], [9.097, 1.572, 5.019], [1.78, 4.946, 13.758], [2.963, 5.531, 12.771], [4.488, 10.1, 7.989], [6.295, 1.896, 7.131], [0.728, 7.824, 9.506], [4.451, 9.561, 13.562], [5.653, 8.899, 5.814], [4.717, 10.113, 6.38], [10.487, 3.394, 6.321], [3.175, 7.606, 8.213], [3.583, 5.202, 11.334], [3.764, 6.487, 10.381], [4.84, 6.051, 23.858], [0.437, 4.55, 12.973], [7.699, 6.606, 18.782], [6.278, 9.554, 22.332], [8.648, 6.224, 15.759], [8.222, 4.533, 14.365], [3.73, 6.009, 20.028], [0.464, 1.361, 18.344], [10.23, 8.554, 17.901], [1.681, 1.866, 16.812], [1.597, 0.992, 13.013], [0.782, 5.581, 20.046], [2.398, 6.053, 23.807], [1.028, 2.553, 22.327], [10.09, 9.552, 23.858], [5.164, 0.804, 22.041], [6.277, 9.713, 20.296], [8.026, 10.262, 16.522], [10.176, 10.337, 19.623], [10.412, 7.803, 22.044], [5.704, 7.654, 16.354], [5.165, 7.802, 22.045], [6.275, 2.285, 20.105], [10.414, 4.304, 22.042], [0.573, 8.086, 14.149], [2.398, 2.553, 23.8], [4.796, 2.045, 12.712], [8.944, 4.301, 23.436], [6.281, 2.552, 22.337], [10.326, 4.6, 18.424], [10.09, 6.052, 23.858], [4.871, 7.524, 19.673], [3.874, 9.325, 19.698], [5.164, 4.301, 22.044], [2.439, 0.8, 21.845], [2.498, 4.199, 10.689], [1.029, 6.053, 22.332], [2.398, 9.556, 23.805], [3.692, 4.3, 23.433], [7.649, 2.555, 23.814], [7.692, 4.298, 21.851], [6.829, 7.212, 14.551], [2.539, 4.537, 19.741], [2.388, 6.79, 16.692], [7.691, 0.808, 21.852], [3.279, 9.569, 17.011], [7.691, 7.802, 21.85], [4.839, 9.552, 23.856], [3.692, 0.801, 23.43], [0.799, 3.016, 19.484], [6.278, 6.051, 22.334], [2.256, 0.416, 18.931], [3.693, 7.801, 23.434], [7.648, 9.556, 23.805], [6.374, 6.267, 20.193], [2.442, 4.304, 21.846], [8.718, 8.324, 19.276], [8.943, 7.802, 23.434], [10.092, 2.551, 23.856], [10.412, 0.802, 22.04], [4.197, 1.351, 15.099], [2.498, 3.68, 14.474], [4.839, 2.55, 23.859], [1.883, 5.164, 17.728], [3.533, 2.766, 19.855], [4.452, 1.098, 19.933], [7.649, 6.054, 23.807], [6.309, 8.062, 18.251], [4.958, 1.218, 18.029], [2.441, 7.802, 21.85], [1.029, 9.553, 22.33], [8.944, 0.802, 23.435], [9.422, 2.576, 17.741], [10.223, 2.065, 14.567], [4.148, 7.061, 17.649], [9.638, 6.534, 17.793], [5.865, 2.572, 10.894], [8.186, 10.134, 19.998], [7.383, 2.774, 18.514], [3.428, 1.067, 16.868], [10.015, 10.396, 17.064], [9.069, 5.252, 12.64], [0.866, 8.103, 16.118], [3.055, 2.051, 13.645], [3.952, 7.442, 15.164], [6.004, 0.339, 13.938], [6.976, 6.078, 16.898], [2.307, 8.155, 13.183], [7.675, 0.648, 18.315], [9.799, 4.613, 16.342], [7.819, 1.041, 14.998], [9.977, 6.775, 11.591], [10.283, 9.886, 13.946], [1.6, 6.087, 14.887], [9.529, 6.854, 14.07], [8.803, 3.001, 15.59]]}, "run_times": ["melt and quench of 2 cells with the learned potential PET-MAD, 64 runs (168 atoms): 2,030 to 7,468 s each on 4 vCPUs (AMD EPYC, Intel Xeon).", "r²SCAN relaxation, 128 runs (168 atoms): 374 to 7,427 s each on 16 vCPUs (AMD EPYC, Intel Xeon).", "HSE06 single point, 3 runs (168 atoms): 549 to 1,929 s each on 16 vCPUs (AMD EPYC, Intel Xeon)."]}